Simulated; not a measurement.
{"formula": "LaBi3S6", "space_group": "P2_1/m", "property": "lattice thermal conductivity", "of": {"temperature_K": 300}, "method": {"name": "the phonons' Boltzmann equation with three-phonon, four-phonon and isotope scattering, and wave-like tunnelling between branches, on forces from r²SCAN+rVV10", "program": "The DFT code, phono3py 4.13 and FourPhonon 1.3, with our own scripts for the force constants", "known_error": "In our test of r²SCAN near 300 K on 44 crystals that are bonded in three dimensions, it lay typically 13% above single crystals' measured values and 50% above polycrystals', and one in ten was off by a factor of 2."}, "notes": ["The crystal is taken as perfectly ordered, and any mixing of its elements on one kind of site, as in a solid solution, would usually lower the conductivity, and greatly if their masses differ widely.", "The conductivity is a mean over directions, for the perfect lattice as it is at 0 K, whether or not that survives to this temperature.", "The force constants were fitted to the forces in 70 randomly displaced supercells, with Born charges found by perturbation theory with r²SCAN.", "The strongest bonds set the cubic forces' share, which says little of a loosely held atom.", "The carriers' medians are weighted by the heat that each mode carries, and that of the free path needn't be the product of the other two. These medians follow whichever modes still carry the heat, so more scattering can raise them.", "The carriers' speed along a direction is only its part that way, and the figures that name no direction are of the mean.", "Branches are counted from the lowest at each wavevector.", "The phonons' mesh has 325 wavevectors, and a listed mode's share of the heat is that of all its equivalent wavevectors together. The modes nearest Γ also stand for the longer waves that the mesh misses, so their shares, and those of the lowest frequencies, depend on the mesh.", "Tunnelling between branches is in the conductivity, and is left out of the shares of the heat and of the medians.", "An element's sites are numbered in the order in which the structure lists them.", "Wavevectors q are in the reciprocal axes of the conventional cell.", "The vibrations are calculated without spin–orbit coupling, which can shift them with such heavy atoms.", "The remaining notes are on the crystal's structure and ground state.", "Without spin–orbit coupling, the gap in r²SCAN+rVV10 of a compound of Pb, Bi or Po can be far wider than the real one, as it is in PbTe and Bi₂Te₃.", "With spin–orbit coupling a gap in r²SCAN+rVV10 is usually too narrow, so it needn't be nearer the real one than the gap without."], "structure": {"cell": {"a": 11.668, "b": 4.03, "c": 11.524, "beta": 106.64}, "sites": [["La", "2e", 0.1902, 0.25, 0.0418], ["Bi", "2e", 0.3346, 0.25, 0.4365], ["Bi", "2e", 0.5932, 0.25, 0.1546], ["Bi", "2e", 0.9818, 0.25, 0.6888], ["S", "2e", 0.1168, 0.25, 0.4721], ["S", "2e", 0.2521, 0.25, 0.8032], ["S", "2e", 0.5823, 0.25, 0.4063], ["S", "2e", 0.6097, 0.25, 0.9276], ["S", "2e", 0.7804, 0.25, 0.7535], ["S", "2e", 0.9628, 0.25, 0.1131]], "relaxed_in": "r²SCAN+rVV10", "starting_structure": "a calculated one from the Open Quantum Materials Database"}, "values": {"conductivity_W_per_m_K": 1.5, "conductivity_by_axis_W_per_m_K": {"a": 1.1, "b": 2.5, "c": 0.83}, "principal_conductivities_W_per_m_K": [0.81, 1.1, 2.5], "isotopically_pure_conductivity_W_per_m_K": 1.5, "conductivity_in_100_nm_grains_W_per_m_K": 1.2, "conductivity_by_axis_within_one_100_nm_grain_W_per_m_K": {"a": 0.79, "b": 2.0, "c": 0.66}, "frequency_below_which_heat_is_carried_in_100_nm_grains_cm-1": {"50%": 43, "90%": 128}, "percent_of_heat_by_the_lowest_three_branches_in_100_nm_grains": 43, "lattice_thermal_diffusivity_mm2_per_s": 0.99, "isochoric_heat_capacity_MJ_per_m3_K": 1.51, "heat_carriers": {"median_free_path_nm": 16, "median_speed_km_per_s": 1.5, "median_lifetime_ps": 11, "percent_of_heat_capacity_that_carries_half_the_heat": 1.2}, "heat_carriers_along_the_best_direction": {"median_speed_km_per_s": 1.3, "median_lifetime_ps": 8.6, "percent_of_heat_capacity_that_carries_half_the_heat": 1.5}, "heat_carriers_along_the_worst_direction": {"median_speed_km_per_s": 0.92, "median_lifetime_ps": 19, "percent_of_heat_capacity_that_carries_half_the_heat": 0.25}, "frequency_below_which_heat_is_carried_cm-1": {"50%": 32, "90%": 104}, "percent_of_heat_by_frequency_cm-1": {"0 to 20": 25, "20 to 40": 34, "40 to 60": 16, "60 to 80": 10, "80 to 100": 4, "100 to 120": 2, "120 to 140": 2, "140 to 160": 1, "160 to 180": 1, "over 180": 4}, "percent_of_heat_by_branch": {"1": 18, "2": 19, "3": 17, "4": 4, "5": 3, "6": 3, "7 to 60": 36}, "modes_that_carry_the_most_heat": [{"branch": 3, "at": "q = (0, 1/13, 0)", "equivalent_wavevectors": 2, "frequency_cm-1": 26, "speed_km_per_s": 3.8, "lifetime_ps": 41, "percent_of_heat": 4.8}, {"branch": 3, "at": "q = (0, 1/13, 1/5)", "equivalent_wavevectors": 4, "frequency_cm-1": 30, "speed_km_per_s": 3.4, "lifetime_ps": 18, "percent_of_heat": 2.6}, {"branch": 3, "at": "q = (1/5, 0, 0)", "equivalent_wavevectors": 2, "frequency_cm-1": 21, "speed_km_per_s": 3.5, "lifetime_ps": 25, "percent_of_heat": 2.2}, {"branch": 1, "at": "q = (1/5, 0, 0)", "equivalent_wavevectors": 2, "frequency_cm-1": 9, "speed_km_per_s": 1.5, "lifetime_ps": 130, "percent_of_heat": 2.1}, {"branch": 2, "at": "q = (1/5, 1/13, 0)", "equivalent_wavevectors": 4, "frequency_cm-1": 18, "speed_km_per_s": 1.8, "lifetime_ps": 45, "percent_of_heat": 1.9}, {"branch": 1, "at": "q = (0, 1/13, 1/5)", "equivalent_wavevectors": 4, "frequency_cm-1": 16, "speed_km_per_s": 1.9, "lifetime_ps": 40, "percent_of_heat": 1.9}, {"branch": 3, "at": "q = (0, 0, 1/5)", "equivalent_wavevectors": 2, "frequency_cm-1": 19, "speed_km_per_s": 3.0, "lifetime_ps": 30, "percent_of_heat": 1.9}, {"branch": 2, "at": "q = (1/5, 0, 0)", "equivalent_wavevectors": 2, "frequency_cm-1": 13, "speed_km_per_s": 2.0, "lifetime_ps": 65, "percent_of_heat": 1.7}], "heat_capacity_weighted_anharmonic_linewidth_percent_of_frequency": 3.5, "cubic_forces_at_classical_thermal_displacements_percent_of_harmonic": 20, "four_phonon_percent_of_heat_carrying_phonons_scattering": 9, "tunnelling_percent_of_conductivity": 17}, "ground_state": {"method": "r²SCAN+rVV10", "program": "dft", "energy_above_hull_meV_per_atom": 3, "magnetic_order": "none"}, "notes_on_the_results": {"notes": ["The direction of the lowest principal value lies 14° from c.", "The conductivity would be 8% higher without four-phonon scattering, and 1% lower in the relaxation-time approximation.", "Our own correction for the longest sound waves, which phono3py's mesh samples poorly, gives 12% of the conductivity.", "The grains' walls are taken to scatter every phonon. The conductivity in grains includes 0.26 W/(m K) of tunnelling, which was calculated again with the walls' scattering added to the modes' widths. The values by axis within one grain include tunnelling.", "Tunnelling isn't calculated again for the mean values without four-phonon scattering and with one isotope of each element, but is held at 0.26 W/(m K).", "By the fitted force constants, the lowest optical mode at Γ is 28 cm⁻¹, moving the atoms mostly along b, with 88% of its kinetic energy on Bi (49% on Bi2 and 23% on Bi3) and 10% on S; and the lowest mode of the waves that double the cell, at q = (0, 0, 1/2), is 18 cm⁻¹, moving the atoms mostly along b, with 62% of its kinetic energy on Bi (48% on Bi2), 20% on S and 17% on La. Under 40 cm⁻¹ the fit can be off by tens of cm⁻¹, and can hide a weak instability. A mode can be low because its atoms are heavy, so these shares needn't show which atom is held most loosely.", "A separate calculation of its harmonic spectrum, by frozen waves, found no imaginary mode at its own wavevectors."]}, "run_times": {"this_property": ["Drawing of randomly displaced supercells: 1 s on 4 vCPUs (AMD EPYC).", "r²SCAN+rVV10 single point, 74 runs: from 12 s (60 atoms, 4 k-points) to 60 s (100 atoms, 2×2×2 k-mesh) on 16 vCPUs (AMD EPYC), summing to 33 min.", "r²SCAN DFPT permittivity and Born charges with their ground state (20 atoms, 36 k-points, further k-points of its own for the field's response): 58 s on 16 vCPUs (AMD EPYC).", "phono3py and FourPhonon, phonon Boltzmann transport with three-phonon scattering and randomly sampled four-phonon processes, after a fit of force constants to given forces (20 atoms, 325 three-phonon q-points): 6.9 min on 16 vCPUs (AMD EPYC).", "Together these used 11 vCPU-hours."]}}